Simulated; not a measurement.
{"formula": "Y2MnAlC", "space_group": "P4/mmm", "property": "magnetic moments under pressure", "method": {"name": "r²SCAN, from cells of slightly less and more volume with the shape and atoms relaxed, at 0 K", "program": "dft", "known_error": "In our tests of r²SCAN on three strongly magnetic metals, the net moment's fall with pressure was within 12% of the measured one in two of them, but three times too small in YFe₂, and in 29 crystals whose d ln m/d ln V was 1 or more, another meta-GGA found no magnetic order in half, and typically differed by a factor of two in the rest."}, "notes": ["The remaining notes are on the crystal's structure and ground state.", "r²SCAN can give a metal moments that are too large, or that the real one lacks, and can choose the wrong order."], "values": {"log_moment_slope_with_log_volume": 0.74, "hydrostatic_bulk_modulus_GPa": 86.9}, "structure": {"cell": {"a": 4.949, "c": 3.959}, "sites": [["Y", "2e", 0, 0.5, 0.5], ["Mn", "1a", 0, 0, 0], ["Al", "1c", 0.5, 0.5, 0], ["C", "1b", 0, 0, 0.5]], "relaxed_in": "r²SCAN", "starting_structure": "a calculated one from the Open Quantum Materials Database"}, "ground_state": {"method": "r²SCAN", "program": "dft", "energy_above_hull_meV_per_atom": 13, "magnetic_order": "antiferromagnetic"}, "notes_on_the_results": {"notes": ["With 2% less and more volume (steps of 0.02 in ln V), and the shape and atoms relaxed, in the same magnetic order, the pressure changes by +1.81 and −1.67 GPa, which is a bulk modulus of 86.9 GPa. Each 1% of volume changes a by 0.33% and c by 0.33%.", "The integral of the spin density's size, which is 0.84 μB per atom, changes by −1.52% when squeezed and by +1.46% when stretched, so d ln m/d ln V is 0.74."]}, "run_times": {"this_property": ["r²SCAN relaxation in a fixed cell, 5 runs (10 atoms, 490 k-points, spin-polarised, 1 step): 12 to 18 s each on 16 vCPUs (Intel Xeon), summing to 75 s."]}}